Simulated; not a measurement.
{"formula": "Na2Pd3O4", "space_group": "Immm", "property": "surface energy and band edges", "of": {"face": "(0 1 1)", "termination": "half a plane of Pd, with O at 0.70 Å beneath it as cut"}, "method": {"name": "r²SCAN on a slab, with HSE06 for the band edges that are marked so", "program": "dft", "known_error": "In our tests on ten faces, ionisation energies were on average 0.4 eV off in HSE06 and 0.8 in r²SCAN, and up to 1.1 and 1.7 too low (MgO), and seven faces' affinities 0.3 and 0.4 eV off on average, and up to 0.9 and 1.2; the surface energy is untested."}, "notes": ["The band edges given are the crystal's own.", "The surface stress is rough: in our test on one face of a metal, it went from 0.8 to 1.9 N/m with the mesh and the thickness.", "The cut leaves half of one plane on each side, and a face that ends in a whole plane can have very different values.", "The cut breaks 18.4 Na–O (2.35 Å) and 9.2 Pd–O (2.06 Å) bonds per nm², for the two new faces together.", "The slab is bare and stoichiometric. A learned potential (PET-OMat) chose its cut and starting positions, from which r²SCAN relaxed it, with its middle held. A reconstruction may have been missed."], "caution": "Some of these results are doubtful; see the notes after them.", "values": {"surface_energy_J_per_m2": 1.32, "ionisation_energy_eV": 4.05, "electron_affinity_eV": 3.47, "ionisation_energy_hse06_eV": 4.62, "electron_affinity_hse06_eV": 2.63, "work_function_eV": 4.25, "gap_at_face_eV": 0.0, "tensile_surface_stress_averaged_over_directions_N_per_m": 0.7, "outer_atoms_move_out_from_slab_middle_A": {"Pd": -0.83}}, "structure": {"cell": {"a": 3.056, "b": 5.467, "c": 13.136}, "sites": [["Na", "4i", 0, 0, 0.2018], ["Pd", "2b", 0, 0.5, 0.5], ["Pd", "4j", 0.5, 0, 0.3932], ["O", "8l", 0, 0.2464, 0.3842]], "relaxed_in": "r²SCAN", "starting_structure": "a calculated one from the Materials Project", "slab": {"atoms": 72, "thickness_A": 20.2, "surface_cell": {"a": 3.06, "b": 14.23, "gamma": 90.0}}}, "ground_state": {"method": "r²SCAN", "program": "dft", "energy_above_hull_meV_per_atom": 0, "magnetic_order": "none"}, "notes_on_the_results": {"notes": ["Relaxing moves Pd atoms by up to 1.1 Å, so the values are of a face that has rearranged, and may no longer end as it was cut.", "The face has states of its own at the Fermi level. Moments or a larger reconstruction could open a gap and lower the energy.", "In the slab's middle the Fermi level lies 0.2 eV under the crystal's gap. In a thick crystal, charge would pass between the face and the inside and bend the bands, so the ionisation energy and the affinity may be too low by about as much.", "HSE06 was run on a mesh that is coarse for a slab with no gap, so its band edges are less sure.", "Another cut of this face gives 1.17 J/m².", "The remaining notes are on the crystal's structure and ground state.", "In our tests on compounds of Rh, Ir, Pd, Pt or Au with oxygen or a halogen, so narrow a gap in r²SCAN was typically 45 to 65% narrower than HSE06's, which may itself be too wide."]}, "run_times": {"this_property": ["The learned potential PET-OMat, first guess at the structure, which DFT may not use (9 atoms): 12 s on 4 vCPUs (AMD EPYC).", "The learned potential PET-OMat, screening and relaxations of candidate slabs, 3 runs (at most 128 atoms): from 62 s (1 face) to 5.5 min (15 faces) on 16 vCPUs, summing to 8.0 min.", "r²SCAN relaxation in a fixed cell, 10 runs (cell with vacuum): from 9 s (18 atoms, 40 k-points, 5 steps) to 76 s (72 atoms, 36 k-points, 7 steps) on 16 vCPUs, summing to 6.2 min.", "r²SCAN single point, 6 runs: from 7 s (18 atoms, 18 k-points, cell with vacuum) to 25 s (27 atoms, 14 k-points, cell with vacuum) on 4 vCPUs (AMD EPYC), summing to 98 s.", "r²SCAN single point, 10 runs: from 14 s (27 atoms, 60 k-points, cell with vacuum) to 1.9 min (72 atoms, 72 k-points, cell with vacuum) on 16 vCPUs, summing to 8.0 min.", "r²SCAN single point with band energies, 3 runs (cell with vacuum): from 25 s (27 atoms, 60 k-points, bands at 37 k-points) to 1.9 min (45 atoms, 108 k-points, bands at 25 k-points) on 16 vCPUs (AMD EPYC), summing to 2.9 min.", "r²SCAN single point with band energies, 2 runs (9 atoms, bands at 1 k-point): 6 s (135 k-points) and 10 s (288 k-points) on 4 vCPUs (AMD EPYC).", "HSE06 single point with band energies (9 atoms, 135 k-points, bands at 4 k-points): 19 s on 16 vCPUs (Intel Xeon).", "HSE06 single point, 4 runs (cell with vacuum): from 17 s (18 atoms, 18 k-points) to 6.4 min (54 atoms, 14 k-points) on 16 vCPUs, summing to 9.0 min.", "Together these used 9.3 vCPU-hours.", "These runs were for 4 cuts of its faces together."]}}